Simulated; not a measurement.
{"formula": "OsHBrCl6", "space_group": "P1", "property": "relaxed structure and formation energy", "method": {"name": "r²SCAN+rVV10", "program": "dft", "known_error": "On layered crystals in our tests, it missed measured formation enthalpies by 0.08 eV per atom and volumes by 1.9% on average. Its competing phases and elements may have used any of our builds. Put on one zero, their energies agreed within 0.13 meV per atom in nine of ten, but about one magnetic run in fifty ended in another state."}, "notes": ["The values with spin–orbit coupling rest on a further run, with no atom moved and the spins started along c. All the others leave it out.", "The hull is built from a list of measured and predicted phases of these elements, in the same method. Most of those were relaxed by a learned potential and then loosely by DFT, which in a few left the potential's cell as it was.", "In our tests the cohesive energies of 22 transition metals missed by 0.4 eV per atom on average, and a compound carries its elements' errors in proportion.", "A label such as Cl1 counts that element's sites, in the structure's order.", "Our list of phases has no other structure of this formula, so none was compared.", "Its gap is called direct or indirect in the zone of the magnetic cell, which is twice as large as the crystal's primitive cell and folds its bands.", "Its two gaps alone don't show whether spin–orbit coupling has inverted the bands.", "Without a U, the gap in r²SCAN+rVV10 of a compound with moments on an open d shell can be several times too narrow.", "The magnetic orders were compared without spin–orbit coupling, which is strong on Os, and can change which is lowest.", "r²SCAN+rVV10 can choose the wrong magnetic order, or give one to a crystal that really has none."], "caution": "Some of these results are doubtful; see the notes after them.", "values": {"formation_energy_eV_per_atom": -0.507, "energy_above_hull_meV_per_atom": 82, "cohesive_energy_eV_per_atom": 2.76, "band_gap_eV": 0.33, "gap_is_direct": false, "least_direct_gap_eV": 0.37, "density_g_per_cm3": 3.47, "volume_Å3_per_atom": 25.71, "magnetic_order": "antiferromagnetic", "kind_of_order_is_decided_in_this_method": true, "net_moment_μB_per_formula_unit": 0.0, "formation_energy_with_spin_orbit_eV_per_atom": -0.51, "band_gap_with_spin_orbit_eV": 0.29, "dimensions_of_bonding": 2, "is_polar": true, "nearest_neighbours_Å": {"H–Cl": 1.46, "Os–Cl": 2.26, "Br–Cl": 2.38}, "neighbours": {"Os": "6 Cl at 2.26 to 2.39 Å [OsCl₆ octahedron, angles 86 to 94°]", "H": "2 Cl at 1.46 and 1.69 Å (178° apart)", "Br": "2 Cl at 2.38 and 2.49 Å (176° apart)", "Cl1": "1 H at 1.69 Å and 1 Os at 2.33 Å", "Cl2": "1 H at 1.46 Å and 1 Os at 2.39 Å", "Cl3 and Cl4": "1 Os at 2.34 Å and 1 Br at 2.38 to 2.49 Å (Os–Cl–Br 112 to 114°)", "Cl5 and Cl6": "1 Os at 2.26 to 2.29 Å"}, "lowest_mixture_of_other_formulas": [{"formula": "OsCl5", "space_group": "P-1", "share_of_atoms": 0.667, "formation_energy_eV_per_atom": -0.674, "structure_is_from": "OQMD"}, {"formula": "HCl", "space_group": "Cmc2_1", "share_of_atoms": 0.222, "formation_energy_eV_per_atom": -0.632, "structure_is_from": "the Materials Project"}, {"formula": "Br2", "share_of_atoms": 0.111}], "energy_above_that_mixture_meV_per_atom": 82}, "structure": {"cell": {"a": 6.059, "b": 6.063, "c": 7.265, "alpha": 91.14, "beta": 90.66, "gamma": 119.83}, "sites": [["Os", "1a", 0, 0, 0], ["H", "1a", 0.0029, 0.4936, 0.0203], ["Br", "1a", 0.3127, 0.1574, 0.5081], ["Cl", "1a", 0.0021, 0.6643, 0.8394], ["Cl", "1a", 0.008, 0.3435, 0.1731], ["Cl", "1a", 0.315, 0.3025, 0.8153], ["Cl", "1a", 0.3362, 0.0326, 0.183], ["Cl", "1a", 0.6966, 0.9832, 0.8077], ["Cl", "1a", 0.712, 0.7265, 0.2022]], "relaxed_in": "r²SCAN+rVV10", "before_relaxation": {"source": "a calculated one from the Alexandria database", "space_group": "C2", "cell": {"a": 6.188, "b": 11.656, "c": 7.57, "beta": 96.1}, "sites": [["Os", "2a", 0, 0, 0], ["H", "2a", 0, 0.4988, 0], ["Br", "2b", 0, 0.863, 0.5], ["Cl", "4c", 0.1027, 0.1336, 0.8051], ["Cl", "4c", 0.1144, 0.8515, 0.8212], ["Cl", "4c", 0.1463, 0.499, 0.843]]}}, "notes_on_the_results": {"notes": ["DFT reaches this structure both by itself and after a learned potential has taken the relaxation's first steps. No distortion of lower symmetry was looked for, except any that an order of spins or orbitals brings, so the crystal may be unstable against one.", "The crystal's relaxation began in space group C2 with 9 atoms in the primitive cell, and didn't keep that symmetry.", "The strongest bonds, judged by their lengths, form layers, and the shortest contact between those is Cl–Cl at 3.54 Å.", "The formation energy is relative to hcp Os, H₂ molecules, solid Br₂ and Cl₂ molecules.", "The pattern of the opposed spins is in doubt, since the order that was lowest in rougher runs seems to lack a change of structure by which the ground state gained."]}, "run_times": {"relaxation_and_ground_state": ["The learned potential PET-MAD, first guess at the structure, which DFT may not use (9 atoms): 13 s on 4 vCPUs (AMD EPYC).", "r²SCAN+rVV10 single point, 6 runs (9 atoms): from 19 s (81 k-points, light settings) to 32 s (80 k-points, spin-polarised, light settings) on 4 vCPUs (Intel Xeon), summing to 2.6 min.", "r²SCAN+rVV10 single point, 17 runs (spin-polarised, light settings): from 5 s (18 atoms, 40 k-points) to 37 s (36 atoms, 24 k-points) on 16 vCPUs, summing to 4.8 min.", "r²SCAN+rVV10 relaxation, 11 runs (spin-polarised): from 9 s (9 atoms, 60 k-points, 2 steps) to 8.3 min (18 atoms, 192 k-points, 9 steps) on 16 vCPUs, summing to 18 min.", "r²SCAN+rVV10 single point with band energies, 3 runs (18 atoms, spin-polarised): from 17 s (24 k-points, bands at 15 k-points) to 2.9 min (192 k-points, bands at 176 k-points) on 16 vCPUs (Intel Xeon), summing to 5.1 min.", "r²SCAN+rVV10+SOC single point with band energies, 2 runs (18 atoms, 24 k-points): 54 s (with a search for the band edges over many further k-points) and 67 s (bands at 15 k-points) on 16 vCPUs (Intel Xeon).", "Together these used 8.2 vCPU-hours."]}}